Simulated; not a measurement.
{"formula": "C15H16ClN3O4", "space_group": "P-1", "property": "electric field gradients and quadrupole couplings", "method": {"name": "r²SCAN+rVV10", "program": "dft", "known_error": "In our tests on 74 crystals, 83 quadrupole couplings of various elements lay typically 10% from the measured ones, and within 25% four times in five, though small ones can be far off."}, "notes": ["The gradients are for atoms at rest. Vzz is the tensor's principal value of largest size. A coupling is the size of eQVzz/h, for the isotope's tabulated quadrupole moment Q (Stone, IAEA, INDC(NDS)-0833, 2021). A site's number counts its element's sites in the structure's order.", "Our tests had no ²H, and no ¹⁴N in a molecule. Where water or a CH₃, NH₃ or NH₄ group turns, a measured coupling is an average, and can be far smaller.", "The remaining notes are on the crystal's structure and ground state.", "In a crystal of molecules, the gap in r²SCAN+rVV10 was typically 35 to 45% narrower than by G₀W₀ in our tests."], "structure": {"cell": {"a": 8.505, "b": 8.566, "c": 11.506, "alpha": 70.51, "beta": 73.29, "gamma": 73.05}, "sites": [["C", "2i", -0.0065, 0.1123, 0.1118], ["C", "2i", 0.0625, 0.3257, 0.9031], ["C", "2i", 0.1105, 0.2149, 0.0132], ["C", "2i", 0.1682, 0.4256, 0.8136], ["C", "2i", 0.2703, 0.1039, 0.6542], ["C", "2i", 0.262, 0.9975, 0.586], ["C", "2i", 0.2784, 0.3095, 0.2556], ["C", "2i", 0.2698, 0.2046, 0.0315], ["C", "2i", 0.3256, 0.4131, 0.8335], ["C", "2i", 0.3548, 0.1629, 0.2216], ["C", "2i", 0.3801, 0.3021, 0.9413], ["C", "2i", 0.3924, 0.0589, 0.7217], ["C", "2i", 0.3778, 0.8474, 0.5853], ["C", "2i", 0.4462, 0.7169, 0.0416], ["C", "2i", 0.4974, 0.1938, 0.3468], ["H", "2i", 0.0268, 0.865, 0.7964], ["H", "2i", 0.0599, 0.6677, 0.1117], ["H", "2i", 0.0409, 0.9753, 0.1252], ["H", "2i", 0.1285, 0.855, 0.9136], ["H", "2i", 0.1308, 0.5095, 0.7272], ["H", "2i", 0.1673, 0.4012, 0.2321], ["H", "2i", 0.1641, 0.035, 0.5331], ["H", "2i", 0.1788, 0.2219, 0.6547], ["H", "2i", 0.257, -0.0009, 0.1896], ["H", "2i", 0.3362, 0.4212, 0.3751], ["H", "2i", 0.3649, 0.6689, 0.1316], ["H", "2i", 0.3765, 0.7628, 0.5338], ["H", "2i", 0.3908, 0.8505, 0.0024], ["H", "2i", 0.407, 0.1322, 0.7769], ["H", "2i", 0.411, 0.4861, 0.7619], ["H", "2i", 0.4456, 0.6484, 0.9766], ["O", "2i", 0.0159, 0.6849, 0.5244], ["O", "2i", 0.1218, 0.6621, 0.3146], ["O", "2i", 0.1869, 0.8686, 0.3775], ["O", "2i", 0.3063, 0.5769, 0.4547], ["N", "2i", 0.3233, 0.0909, 0.1417], ["N", "2i", 0.3671, 0.3272, 0.3307], ["N", "2i", 0.4925, 0.0902, 0.2796], ["Cl", "2i", 0.1555, 0.6988, 0.4182]], "relaxed_in": "r²SCAN+rVV10", "starting_structure": "a measured one from the Crystallography Open Database"}, "values": {"sites": {"C1": {"Vzz_1e21_V_per_m2": 0.64, "asymmetry": 0.43}, "C2": {"Vzz_1e21_V_per_m2": 2.61, "asymmetry": 0.26}, "C3": {"Vzz_1e21_V_per_m2": 2.47, "asymmetry": 0.39}, "C4": {"Vzz_1e21_V_per_m2": 2.79, "asymmetry": 0.1}, "C5": {"Vzz_1e21_V_per_m2": 2.89, "asymmetry": 0.24}, "C6": {"Vzz_1e21_V_per_m2": 3.62, "asymmetry": 0.2}, "C7": {"Vzz_1e21_V_per_m2": -2.54, "asymmetry": 0.18}, "C8": {"Vzz_1e21_V_per_m2": -2.68, "asymmetry": 0.21}, "C9": {"Vzz_1e21_V_per_m2": 2.55, "asymmetry": 0.25}, "C10": {"Vzz_1e21_V_per_m2": 2.33, "asymmetry": 0.22}, "C11": {"Vzz_1e21_V_per_m2": 2.38, "asymmetry": 0.43}, "C12": {"Vzz_1e21_V_per_m2": -3.37, "asymmetry": 0.04}, "C13": {"Vzz_1e21_V_per_m2": 2.44, "asymmetry": 0.65}, "C14": {"Vzz_1e21_V_per_m2": 0.72, "asymmetry": 0.7}, "C15": {"Vzz_1e21_V_per_m2": -2.04, "asymmetry": 0.57}, "H1": {"Vzz_1e21_V_per_m2": 2.76, "asymmetry": 0.03, "isotope": "2H", "quadrupole_coupling_size_MHz": 0.191, "highest_NQR_line_MHz": 0.145}, "H2": {"Vzz_1e21_V_per_m2": 2.88, "asymmetry": 0.08, "isotope": "2H", "quadrupole_coupling_size_MHz": 0.199, "highest_NQR_line_MHz": 0.153}, "H3": {"Vzz_1e21_V_per_m2": 2.73, "asymmetry": 0.03, "isotope": "2H", "quadrupole_coupling_size_MHz": 0.189, "highest_NQR_line_MHz": 0.143}, "H4": {"Vzz_1e21_V_per_m2": 2.83, "asymmetry": 0.04, "isotope": "2H", "quadrupole_coupling_size_MHz": 0.195, "highest_NQR_line_MHz": 0.149}, "H5": {"Vzz_1e21_V_per_m2": 2.82, "asymmetry": 0.07, "isotope": "2H", "quadrupole_coupling_size_MHz": 0.195, "highest_NQR_line_MHz": 0.149}, "H6": {"Vzz_1e21_V_per_m2": 2.97, "asymmetry": 0.08, "isotope": "2H", "quadrupole_coupling_size_MHz": 0.205, "highest_NQR_line_MHz": 0.158}, "H7": {"Vzz_1e21_V_per_m2": 2.8, "asymmetry": 0.04, "isotope": "2H", "quadrupole_coupling_size_MHz": 0.194, "highest_NQR_line_MHz": 0.147}, "H8": {"Vzz_1e21_V_per_m2": 2.82, "asymmetry": 0.06, "isotope": "2H", "quadrupole_coupling_size_MHz": 0.195, "highest_NQR_line_MHz": 0.149}, "H9": {"Vzz_1e21_V_per_m2": 3.42, "asymmetry": 0.18, "isotope": "2H", "quadrupole_coupling_size_MHz": 0.236, "highest_NQR_line_MHz": 0.188}, "H10": {"Vzz_1e21_V_per_m2": 2.84, "asymmetry": 0.17, "isotope": "2H", "quadrupole_coupling_size_MHz": 0.197, "highest_NQR_line_MHz": 0.156}, "H11": {"Vzz_1e21_V_per_m2": 2.76, "asymmetry": 0.04, "isotope": "2H", "quadrupole_coupling_size_MHz": 0.191, "highest_NQR_line_MHz": 0.145}, "H12": {"Vzz_1e21_V_per_m2": 2.78, "asymmetry": 0.07, "isotope": "2H", "quadrupole_coupling_size_MHz": 0.192, "highest_NQR_line_MHz": 0.147}, "H13": {"Vzz_1e21_V_per_m2": 2.76, "asymmetry": 0.02, "isotope": "2H", "quadrupole_coupling_size_MHz": 0.19, "highest_NQR_line_MHz": 0.144}, "H14": {"Vzz_1e21_V_per_m2": 2.78, "asymmetry": 0.09, "isotope": "2H", "quadrupole_coupling_size_MHz": 0.192, "highest_NQR_line_MHz": 0.148}, "H15": {"Vzz_1e21_V_per_m2": 2.94, "asymmetry": 0.07, "isotope": "2H", "quadrupole_coupling_size_MHz": 0.203, "highest_NQR_line_MHz": 0.156}, "H16": {"Vzz_1e21_V_per_m2": 2.76, "asymmetry": 0.02, "isotope": "2H", "quadrupole_coupling_size_MHz": 0.191, "highest_NQR_line_MHz": 0.144}, "O1": {"Vzz_1e21_V_per_m2": 19.3, "asymmetry": 0.03, "isotope": "17O", "quadrupole_coupling_size_MHz": 12.0, "highest_NQR_line_MHz": 3.59}, "O2": {"Vzz_1e21_V_per_m2": 19.6, "asymmetry": 0.03, "isotope": "17O", "quadrupole_coupling_size_MHz": 12.1, "highest_NQR_line_MHz": 3.64}, "O3": {"Vzz_1e21_V_per_m2": 19.6, "asymmetry": 0.02, "isotope": "17O", "quadrupole_coupling_size_MHz": 12.1, "highest_NQR_line_MHz": 3.64}, "O4": {"Vzz_1e21_V_per_m2": 19.8, "asymmetry": 0.09, "isotope": "17O", "quadrupole_coupling_size_MHz": 12.2, "highest_NQR_line_MHz": 3.66}, "N1": {"Vzz_1e21_V_per_m2": -10.9, "asymmetry": 0.28, "isotope": "14N", "quadrupole_coupling_size_MHz": 5.38, "highest_NQR_line_MHz": 4.41}, "N2": {"Vzz_1e21_V_per_m2": -5.13, "asymmetry": 0.56, "isotope": "14N", "quadrupole_coupling_size_MHz": 2.54, "highest_NQR_line_MHz": 2.26}, "N3": {"Vzz_1e21_V_per_m2": -3.29, "asymmetry": 0.09, "isotope": "14N", "quadrupole_coupling_size_MHz": 1.63, "highest_NQR_line_MHz": 1.25}, "Cl": {"Vzz_1e21_V_per_m2": -0.75, "asymmetry": 0.78, "Vzz_axis": "towards a neighbouring O", "isotope": "35Cl", "quadrupole_coupling_size_MHz": 1.48, "highest_NQR_line_MHz": 0.811}}}, "ground_state": {"method": "r²SCAN+rVV10", "program": "dft", "energy_above_hull_meV_per_atom": 416, "magnetic_order": "none"}, "notes_on_the_results": {"notes": ["By Löwdin's projections, Cl's p orbital along the axis of Vzz holds 1.00 electrons, and the two across it 1.01 each on average. These counts move charge from anions to cations, so they compare only between sites with like neighbours, and to about 0.03 electron. In our tests an imbalance of under 0.2 electron followed the gradient poorly."]}, "run_times": {"this_property": ["r²SCAN+rVV10 single point with electric field gradients (78 atoms, 60 k-points): 38 s on 16 vCPUs (AMD EPYC).", "r²SCAN+rVV10 single point (78 atoms, 60 k-points): 72 s on 16 vCPUs (Intel Xeon).", "Together these used 29 vCPU-minutes."]}}